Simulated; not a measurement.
{"fragment": "AlH3(N(CH3)3)", "formula": "AlC3H12N", "covered_by": "CO*, 8 in the cell, or 7.4 a nm²", "face": "RuAl(100)", "about": "Part of a network of reactions for the thermal atomic layer deposition of RuAl on itself. The slab was cut from the crystal at rev-vdW-DF2's lattice (a = 2.993 Å), and is 8.8 Å thick, with its lowest 57% of atoms held and Al outermost. In rev-vdW-DF2 it had the lowest surface energy of 8 endings of 5 low-index faces that aren't polar, each in its smallest cell, at chemical potentials midway between those of the film's equilibria with its two neighbouring solids. In rev-vdW-DF2's tests of this slab with Cl, CO and an adatom, a finer k-mesh than the energies' moved an energy of adsorption by up to 0.02 eV (0.9%), a wider cell (where the site was the same) by 0.02 eV (0.9%), and more held layers by 0.02 eV (1.2%), where the percentages are of those energies' mean size.", "method": "Plane-wave PAW DFT in our DFT code. rev-vdW-DF2 made the structures and vibrations, from starts that learned potentials proposed, and r²SCAN+rVV10, optB88-vdW and RPBE are single points on those structures. optB88-vdW is close kin to rev-vdW-DF2, so their agreement shows little. RPBE has no dispersion, so it binds large fragments too weakly, to the slab and to each other. A star marks what is adsorbed. Energies are electronic, with no zero-point energy unless they say so. PET-MAD ran with D3 dispersion. The slab is Al48Ru36, with its lowest 48 atoms held, in a cell of 1.07 nm² by 27.5 Å, with a dipole correction. Its k-mesh is 2×2 shifted for structures and 3×3 for energies, which are extrapolated from a Gaussian smearing of 0.2 eV. Each energy had a search for lower electronic states. rev-vdW-DF2's also tested for a magnet, and the other methods have spin only where it found one. In a bond or a structure the slab's atoms are marked (s) and the layer's (l), and z is from the slab's highest atom under the layer alone. Atoms count as bonded within 1.22 times the sum of their covalent radii plus 0.1 Å, and hollows of different stacking aren't told apart. Wavenumbers are with the slab held still, so by the reduced mass the stretch of a bond to one of its atoms is too low, by up to about half where that atom is much the lighter. The layer is held still too, so the stretch of a heavy atom's bond to one of its light atoms can be several times too low. The layer's copies are spectators, and whatever the equation names is added to them. Every structure has that same count, which stay whole on the slab but are arranged anew, and its energy is taken against the layer alone, as its own search arranged it, which needn't be the lowest way. What is added can squeeze the spectators into the rest of a small cell, which can cost more than on a wide face at this coverage. Only a metal atom that is added, bare or in a complex, may bond to spectators, and not if one of its ligands is their like. Any other bond to one counts as another species, and so as another step. Whether such a layer would form, or last at a process's temperature, isn't tested here.", "the_layer_alone_in_rev-vdW-DF2": {"copies_by_their_bonds": {"C to 1 Al": 8}}, "known_errors": ["Against 9 binding energies of H, O and small molecules on Ru, Rh and Ir, derived from measurements, the mean absolute error was 0.33 eV (29% of the mean size) in rev-vdW-DF2, 0.49 (43%) in r²SCAN+rVV10, 0.33 (29%) in optB88-vdW and 0.29 (25%) in RPBE. In rev-vdW-DF2, all of them were too strong. RPBE's error is mostly that of NH₃ and two alkanes, which it binds too weakly or not at all. In rev-vdW-DF2, 7 differences between them of over 0.2 eV (0.61 on average) were 25% off, and 100% had the right sign. So rev-vdW-DF2 missed our pass mark (0.2 eV and 25%, with differences under 50% off and 85% right in sign). Trends between faces are barely tested. No measured case had a halogen, a precursor or a large ligand, or was on Mo or a compound.", "In all 26 whole reactions that were checked against tabulated enthalpies (of metal halides, carbonyls and RuO₄), all four methods put the way from the gaseous precursor to the film too far uphill, by a mean 1.6 to 1.9 eV a molecule (47% to 57% of the mean size). Their spread doesn't show this error, and how it's shared among the steps is unknown.", "That check is of clean faces. Among spectators only two values were checked, water's binding among O on Ru and CO's barrier to burning among O on Rh (with 0.44 of a layer, against the measured 0.5), and the mean absolute error was 0.18 eV (20% of the mean size) in rev-vdW-DF2, 0.33 (37%) in r²SCAN+rVV10, 0.18 (21%) in optB88-vdW and 0.27 (30%) in RPBE. These are too few for a pass.", "A lower arrangement may exist. A fragment that is no step's reactant has seldom had such a start.", "Of 161 random states and tops on covered faces, a search twice as long from another seed found one lower by over 0.1 eV for 29 (18%), by 1.12 eV at most, and only a higher one for 25. It found one for 1 of the 2 that had none.", "In 14 random cases with no spin in the narrower cells, VASP's r²SCAN+rVV10 gave the saddles' heights over their two ends within 0.008 eV of this program's on average (1.0% of their mean size), and 0.04 eV at worst."], "search": "The learned potential PET-MAD relaxed 56 starts, and then 32 changes to the lowest. The starts brought the free molecule down onto the layer or into a hole in it, or took its poses from the clean face, so a lower form may lie behind a barrier. Some were set aside, as two spectators came within bonding distance (4 starts). Another learned potential relaxed the lowest again. DFT relaxed 3 of the proposed structures.", "reaction": "AlH3(N(CH3)3)(g) → AlH3(N(CH3)3)*", "its_energy_eV": {"covered": {"rev-vdW-DF2": -2.47, "r²SCAN+rVV10": -2.72, "optB88-vdW": -2.55, "RPBE": -0.93, "range": "1.79 eV, 83% of their mean size (0.25 eV without RPBE)", "signs": "agree"}, "clean": {"rev-vdW-DF2": -2.11, "r²SCAN+rVV10": -2.33, "optB88-vdW": -2.07, "RPBE": -1.28}}, "rise_from_the_clean_face_eV": {"rev-vdW-DF2": -0.36, "r²SCAN+rVV10": -0.39, "optB88-vdW": -0.47, "RPBE": 0.35, "range": "0.82 eV, 209% of their mean size (0.11 eV without RPBE)", "signs": "differ, but only by RPBE's"}, "entrance": "PET-MAD pressed the molecule through the layer onto the slab and lifted it off in several ways, and DFT relaxed only the highest point of the lowest one or two, with the height of its centre held and springs that keep its bonds from stretching far, which can raise it. A point whose layer then moved by over 0.8 Å is passed over, so the easiest way in may be lower. It lay 3.4 Å from the slab, and at -0.36 eV against the free molecule in rev-vdW-DF2. So no clear barrier over the gas was seen, but the potential may hide one further in. The layer moved by up to 0.3 Å in that relaxation, so a point further in may lie higher.", "in_rev-vdW-DF2": {"bonded": "Al to 4 Al and 1 Ru; H to 1 Al (×3)", "bonded_on_the_clean_face": "Al to 4 Al and 1 Ru; H to 1 Al (×3)", "bonds_to_the_slab_Å": {"Al1–Al(s)": [2.63, 2.7, 2.71, 2.89], "Al1–Ru(s)": [2.79], "H15–Al(s)": [1.74], "H16–Al(s)": [1.74], "H17–Al(s)": [1.79]}, "own_bonds_Å": {"Al1–N6": 2.09, "C2–N6": 1.49, "N6–C7": 1.49, "N6–C11": 1.49, "Al1–H15": 1.79, "Al1–H16": 1.81, "Al1–H17": 1.72}, "bader_charge_e": -0.57, "bader_charges_e": {"Al1": 1.89, "C2": 0.29, "N6": -1.13, "C7": 0.28, "C11": 0.28}, "work_function_eV": {"the_layer_alone": 4.66, "with_it": 3.78}, "wavenumbers_cm-1": "59 76 95 132 169 193 236 272 287 304 311 334 417 424 501 567 631 706 801 974 980 1034 1076 1078 1101 1134 1210 1219 1226 1231 1378 1388 1391 1400 1423 1427 1432 1435 1441 1453 1456 1463 2938 2940 2944 3026 3027 3029 3065 3071 3075", "to_the_nearest_spectators_Å": ["H4–O(l) 2.48", "H14–O(l) 2.54", "H9–O(l) 2.55"], "structure_Å": "Al1 0.00 0.00 1.57; C2 -0.61 1.20 4.23; H3 0.25 1.86 4.05; H4 -1.51 1.65 3.80; H5 -0.75 1.08 5.32; N6 -0.37 -0.13 3.61; C7 0.82 -0.75 4.27; H8 0.62 -0.86 5.35; H9 1.01 -1.74 3.83; H10 1.70 -0.11 4.12; C11 -1.55 -1.00 3.84; H12 -1.74 -1.11 4.93; H13 -1.37 -1.99 3.41; H14 -2.43 -0.55 3.38; H15 -0.44 1.74 1.69; H16 0.27 -1.78 1.70; H17 1.67 0.35 1.71; Ru(s) -0.15 -0.04 -1.22; Al(s) 0.28 -2.20 0.01; Al(s) -0.58 2.12 0.00; Al(s) 2.04 0.40 -0.05; Al(s) -2.31 -0.47 -0.11; O(l) -2.86 3.61 3.13; O(l) -4.41 1.02 3.12; O(l) 2.58 -3.63 3.12"}, "run_times": ["a search for a fragment's layers with the learned potential PET-MAD (132 atoms): 3,800 s on 16 vCPUs (AMD EPYC).", "anneals by molecular dynamics, and relaxations with a learned potential, and not DFT (100 atoms): 120 s on one shared H100.", "relaxations with a learned potential, and not DFT, 2 runs (100 to 117 atoms): 1 to 2 s each on one shared H100.", "rev-vdW-DF2 relaxation of a slab in our DFT code, 7 runs (100 to 117 atoms): 58 to 419 s each on 16 vCPUs (AMD EPYC, Intel Xeon).", "rev-vdW-DF2 single point on a slab in our DFT code, with a search for lower electronic states, 7 runs (100 to 117 atoms): 39 to 1,214 s each on 16 vCPUs (AMD EPYC, Intel Xeon).", "a search for a fragment's poses with the learned potential PET-MAD (101 atoms): 1,274 s on 16 vCPUs (AMD EPYC).", "a search for a fragment's poses among spectators with the learned potential PET-MAD (117 atoms): 1,470 s on 16 vCPUs (Intel Xeon).", "r²SCAN+rVV10 single point on a slab in our DFT code, with a search for lower electronic states, 4 runs (100 to 117 atoms): 129 to 363 s each on 16 vCPUs (AMD EPYC, Intel Xeon).", "optB88-vdW single point on a slab in our DFT code, with a search for lower electronic states, 4 runs (100 to 117 atoms): 48 to 105 s each on 16 vCPUs (AMD EPYC, Intel Xeon).", "RPBE single point on a slab in our DFT code, with a search for lower electronic states, 4 runs (100 to 117 atoms): 31 to 161 s each on 16 vCPUs (AMD EPYC, Intel Xeon).", "rev-vdW-DF2 force constants of an adsorbate by finite differences in our DFT code, 3 runs (117 atoms): 607 to 1,117 s each on 16 vCPUs (Intel Xeon).", "rev-vdW-DF2 relaxation with a molecule's height held in our DFT code, with the learned potential PET-MAD choosing the steps, 2 runs (117 atoms): 157 to 212 s each on 16 vCPUs (Intel Xeon)."]}